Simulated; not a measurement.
{"formula": "ScNi6Ge6", "space_group": "P6/mmm", "property": "orbital make-up of the electronic states", "method": {"name": "r²SCAN, with Löwdin's projections of the states", "program": "our DFT code", "known_error": "In our tests on 61 crystals, our DFT code and VASP agreed within 0.05 eV on a centre and 1 point on a share nine times in ten, but another choice of orbitals often changes a share by 10 to 60% of itself, and typically moves a centre by 0.1 eV, or by 0.3 for an early metal's d and 0.7 for a metal's p."}, "notes": ["Our DFT code projects the states on free atoms' orbitals, made orthogonal by Löwdin's method, and our own script averages over energy, so counts and shares are approximate.", "A shell's centre is the mean energy of the middle 80% of its filled states, over all its element's atoms, and its marks are the means around their 10% and 90% points. Its count includes its share of the bonds, so a formally empty shell has one too.", "Energies are from the Fermi level, and states are counted down to −12 eV, or −17 for Sc 3d, Ge 4s and Ge 4p. A shell may have gaps between its marks, so its centre is a mean and needn't be a level. Weight in a distant band can pull a mark far out, and the centre too.", "Densities of states are of both spins, and are converged to about 5%, except beside narrow peaks and in dips. Those at the Fermi level are averaged over about 0.1 eV, so beside a steep edge they take in its tail.", "The rest of the states lies in shells that aren't named, such as most elements' outer s, or in no orbital, as between the atoms. Most metals' empty p shells aren't projected on, so their neighbours' counts and shares take in part of that weight.", "The d shell of Sc is wide enough to take in part of the neighbours' states, so its weight in the filled states and at the Fermi level can be too high."], "values": {"filled_shells": {"Sc 3d": {"electrons_per_atom": 2.1, "centre_eV": -2.71, "lower_mark_eV": -7.9, "upper_mark_eV": -0.3}, "Ni 3d": {"electrons_per_atom": 8.9, "centre_eV": -2.33, "lower_mark_eV": -4.2, "upper_mark_eV": -0.9}, "Ge 4s": {"electrons_per_atom": 1.5, "centre_eV": -9.39, "lower_mark_eV": -12.2, "upper_mark_eV": -4.3}, "Ge 4p": {"electrons_per_atom": 2.9, "centre_eV": -4.34, "lower_mark_eV": -8.6, "upper_mark_eV": -1.3}}, "states_at_the_fermi_level_per_eV_per_atom": 0.3, "mean_states_per_eV_per_atom_in_ranges_from_the_fermi_level": {"−1.5 to 0 eV": 0.81, "−0.3 to 0 eV": 0.43, "0 to 0.3 eV": 0.42, "0 to 1.5 eV": 0.36}, "shares_at_the_fermi_level_percent": {"Ni 3d": 56, "Ge 4p": 24, "Sc 3d": 13, "Ge 4s": 3, "the rest": 4}, "states_at_the_fermi_level_per_eV_per_atom_of_its_element": {"Sc 3d": 0.52, "Ni 3d": 0.37, "Ge 4s": 0.02, "Ge 4p": 0.16}}, "structure": {"cell": {"a": 10.13, "c": 7.74}, "sites": [["Sc", "1a", 0, 0, 0], ["Sc", "3g", 0.5, 0, 0.5], ["Ni", "12n", 0.25, 0, 0.2535], ["Ni", "12o", 0.25, 0.5, 0.2467], ["Ge", "2c", "1/3", "2/3", 0], ["Ge", "2d", "1/3", "2/3", 0.5], ["Ge", "2e", 0, 0, 0.3424], ["Ge", "6i", 0.5, 0, 0.1592], ["Ge", "6l", 0.1655, 0.331, 0], ["Ge", "6m", 0.1684, 0.3368, 0.5]], "relaxed_in": "r²SCAN", "starting_structure": "a measured one from the Crystallography Open Database"}, "ground_state": {"method": "r²SCAN", "program": "our DFT code", "energy_above_hull_meV_per_atom": 41, "magnetic_order": "none"}, "notes_on_the_results": {"notes": ["Within 1.5 eV of the Fermi level the density of states, per eV and atom and averaged over about 0.1 eV, is highest (2.15) at the lower end of that range. Within 1.5 eV of the Fermi level it is lowest (0.28) at +1.30 eV."]}, "run_times": {"this_property": ["Our DFT code, r²SCAN single point with density of states (52 atoms, 80 k-points, 576-point k-mesh for the density of states): 2.6 min on 16 vCPUs (AMD EPYC)."]}}